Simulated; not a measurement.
{"title": "Zn in place of Ga, by its depth in GaN(000-1)-2×2 with Ga adatoms", "sort": "surface segregation", "process": "epitaxy on GaN from the vapour, or its doping, pretreatment or contamination", "equation": "Zn (deep) + Ga (shallow) → Zn (shallow) + Ga (deep)", "surface": "GaN(000-1)-2×2 with Ga adatoms: the face that ends in N, with one adatom over a hollow and one rest atom in each 2×2 unit. It is clean.", "series": [{"series": "surface segregation, as the dopant changes (its sublattice: cation sites; crystal: GaN; face: (000-1)-2×2 with metal adatoms; cover: none)", "what_changes": "the dopant", "here": "Zn"}, {"series": "surface segregation, as the face changes (dopant: Zn; its sublattice: cation sites; crystal: GaN; cover: none)", "what_changes": "the face", "here": "(000-1)-2×2 with metal adatoms"}], "method": {"slab": "The slab has 10 atomic layers, and was built at the bulk's r²SCAN+rVV10 lattice constants. Its lowest two layers are held, as is the underside's ending of H on three dangling bonds in four and NH₃ on the fourth. The top's reconstruction and cover were chosen, and weren't tested against others. The dopant was relaxed from the lattice's sites. No other form, such as an interstitial, was searched for. For this record DFT relaxed all but the 45 held atoms of the slab's 144 (Ga₆₂ZnN₆₃H₁₈), in a periodic cell of 11.01 by 11.01 Å at 120° (1.05 nm²) that is 27.5 Å high.", "dft": "Plane-wave PAW DFT in our DFT code, with a cutoff of 510 eV (around which the plane waves fade out), a 2×2 mesh of k-points shifted from Γ by 0.5 and 0.5 of a step, Gaussian smearing of 0.02 eV and a dipole correction. Structures were converged on r²SCAN+rVV10's own forces, to 0.03 eV/Å unless a doubt says otherwise, by our optimiser, in which a learned potential only chooses the next point. Each energy is then a single point with a search for lower electronic states, magnetic ones included. The values in HSE06-D3(BJ), rev-vdW-DF2 and RPBE are such single points on r²SCAN+rVV10's structures, and not those methods' own minima or saddles. RPBE has no dispersion term, so can put a state that dispersion binds, as it does a large adsorbed molecule, far too high.", "search": "Each slab was relaxed by DFT from the built lattice, with no search for rebuilt forms, so a lower form may exist.", "warnings": "The optimiser's points go through the program's interface for dynamics, which can warn of a trajectory's energy whenever the search jumps to an unrelated structure. A real change of electronic state at a given structure shows against its single point, and is then listed as a doubt."}, "known_errors": ["This sort of step missed our check against measurements. Against 6 measured segregation enthalpies on Si(001) and Ge(001), r²SCAN+rVV10 was off by 0.29 eV on average (53% of their mean size), and too low in 4. On the same structures the error was 0.30 eV (53%) in HSE06-D3(BJ), 0.26 eV (47%) in rev-vdW-DF2, 0.28 eV (51%) in RPBE. Of 9 differences over 0.3 eV between those cases, r²SCAN+rVV10 had the right sign in 8, and was off by 0.39 eV (72%) on average. The references are all one laboratory's, from growth that may not have reached equilibrium, and no compound was checked.", "On our structures, mostly of non-metals, VASP's single points repeated 133 of r²SCAN+rVV10's barriers to 0.008 eV on average (1% of their mean size), and 159 reaction energies to 0.012 eV (1%). A finer k-mesh moved such values by under 0.01 eV on average (under 1%), and by 0.17 eV at most.", "Segregation energies can depend more on the k-mesh than that average, where the dopant gives a carrier. A dopant can also give its carrier to the surface's own states, and its energy then needn't have levelled off by the deep reference's layer.", "Energies are electronic ones, extrapolated to no smearing, with no zero-point, thermal or entropy terms and no spin–orbit coupling. They hold for this slab and coverage, and the slab's size wasn't varied for this case."], "doubts": ["This thin slab has an unscreened field from the crystal's polarisation, which a thick film lacks. It shifts a charged dopant's energy with depth, so these values aren't a thick film's.", "Some of these results are doubtful; see the notes after them."], "values": [{"quantity": "segregation energy to an adatom's place", "definition": "The neutral slab's energy with the Zn atom there, less that with it in the sixth atomic layer, so it's negative where the shallower site is favoured. There is one Zn atom to 105 Å² of the face, so neither state is the dilute bulk's. Where a layer has several such sites, the lowest counts. A state whose carrier was spread out was also relaxed from the structure and moments of one in which it's trapped.", "eV": {"r²SCAN+rVV10": -1.83, "HSE06-D3(BJ)": -2.46, "rev-vdW-DF2": -1.5, "RPBE": -1.55}, "agreement": "The slab's 3 methods with dispersion agree on the sign, and span 0.96 eV, or 52% of r²SCAN+rVV10's value. RPBE, without dispersion, has the same sign as r²SCAN+rVV10."}, {"quantity": "segregation energy to the second atomic layer", "definition": "As for the value before, at this site.", "eV": {"r²SCAN+rVV10": -0.97, "HSE06-D3(BJ)": -1.49, "rev-vdW-DF2": -0.69, "RPBE": -0.74}, "agreement": "The slab's 3 methods with dispersion agree on the sign, and span 0.80 eV, or 82% of r²SCAN+rVV10's value. RPBE, without dispersion, has the same sign as r²SCAN+rVV10."}, {"quantity": "segregation energy to the fourth atomic layer", "definition": "As for the value before, at this site.", "eV": {"r²SCAN+rVV10": -0.2, "HSE06-D3(BJ)": -0.55, "rev-vdW-DF2": -0.06, "RPBE": -0.06}, "agreement": "The slab's 3 methods with dispersion agree on the sign, and span 0.49 eV, or 245% of r²SCAN+rVV10's value. RPBE, without dispersion, has the same sign as r²SCAN+rVV10."}], "states": {"about": "All of these are r²SCAN+rVV10's, unless a key names another method. An atom's number is its place in the cell, and a bonded neighbour is any atom within about 1.3 times the sum of the covalent radii, which at a saddle can be a mere contact. Atoms' moments are Hirshfeld's. A slab's gap and edges are those of the whole thin slab at its k-points, surface states and underside included, so they aren't the material's own. Those points omit Γ, so they can overstate even the slab's gap, and serve only to compare states. The dipole is the whole cell's, and is positive where its positive end is on top.", "each": [{"state": "Zn in an adatom's place", "formula": "Ga₆₂ZnN₆₃H₁₈", "forms_relaxed_by_dft": 1, "bonded_neighbours_Å": {"Zn143": "N10 2.03, N5 2.07, N8 2.07"}, "bader_charges_e": {"Zn143": 1.04}, "moments_muB": {"cell": 1.0, "N4": 0.69}, "gap_eV": {"r²SCAN+rVV10": 0.48, "HSE06-D3(BJ)": 1.35}, "band_edges_from_the_vacuum_eV": {"r²SCAN+rVV10": {"highest_filled": -4.81, "lowest_empty": -4.33}, "HSE06-D3(BJ)": {"highest_filled": -5.02, "lowest_empty": -3.67}}, "dipole_e_Å": -0.11, "positions_Å": "N5 1.87 3.25 19.34; N8 4.50 4.77 19.34; N10 1.87 6.29 19.33; Zn143 2.73 4.80 20.41"}, {"state": "Zn in the second atomic layer", "formula": "Ga₆₂ZnN₆₃H₁₈", "forms_relaxed_by_dft": 2, "bonded_neighbours_Å": {"Zn15": "N3 2.04, N5 2.06, N1 2.06, N27 2.28"}, "bader_charges_e": {"Zn15": 1.19}, "moments_muB": {"cell": 1.0, "N4": 0.69}, "gap_eV": {"r²SCAN+rVV10": 0.46, "HSE06-D3(BJ)": 1.28}, "band_edges_from_the_vacuum_eV": {"r²SCAN+rVV10": {"highest_filled": -4.84, "lowest_empty": -4.37}, "HSE06-D3(BJ)": {"highest_filled": -4.99, "lowest_empty": -3.71}}, "dipole_e_Å": -0.11, "positions_Å": "N1 1.93 -0.17 19.41; N3 -1.10 1.59 19.39; N5 1.93 3.35 19.41; Zn15 0.91 1.59 19.08; N27 0.92 1.59 16.80"}, {"state": "Zn in the fourth atomic layer", "formula": "Ga₆₂ZnN₆₃H₁₈", "forms_relaxed_by_dft": 2, "bonded_neighbours_Å": {"Zn41": "N31 2.00, N53 2.00, N30 2.02, N27 2.05"}, "bader_charges_e": {"Zn41": 1.12}, "moments_muB": {"cell": 1.0, "N4": 0.6, "N30": 0.12}, "gap_eV": {"r²SCAN+rVV10": 0.27, "HSE06-D3(BJ)": 0.9}, "band_edges_from_the_vacuum_eV": {"r²SCAN+rVV10": {"highest_filled": -4.66, "lowest_empty": -4.38}, "HSE06-D3(BJ)": {"highest_filled": -4.64, "lowest_empty": -3.74}}, "dipole_e_Å": 0.02, "positions_Å": "N27 0.88 1.52 16.93; N30 3.72 3.17 16.63; N31 0.88 4.81 16.65; Zn41 1.79 3.14 16.05; N53 1.83 3.17 14.04"}, {"state": "Zn in the sixth atomic layer", "formula": "Ga₆₂ZnN₆₃H₁₈", "forms_relaxed_by_dft": 3, "bonded_neighbours_Å": {"Zn66": "N78 1.99, N52 2.01, N53 2.01, N56 2.02"}, "bader_charges_e": {"Zn66": 1.14}, "moments_muB": {"cell": 0.93}, "gap_eV": {"r²SCAN+rVV10": 0.04, "HSE06-D3(BJ)": 0.25}, "band_edges_from_the_vacuum_eV": {"HSE06-D3(BJ)": {"highest_filled": -5.08, "lowest_empty": -4.84}}, "dipole_e_Å": -0.15, "positions_Å": "N52 4.61 1.54 14.09; N53 1.76 3.16 14.14; N56 4.63 4.82 14.14; Zn66 3.65 3.19 13.45; N78 3.67 3.18 11.46"}]}, "notes_on_the_results": {"doubts": ["In the deep reference the dopant's carrier is spread out, while with the dopant in some shallower sites it's trapped on one other atom. Those values include that trapping, which a hybrid tends to favour."]}, "run_times": ["r²SCAN+rVV10 relaxation in our DFT code, with the learned potential PET-MAD choosing the steps, 8 runs (144 atoms): 501 to 3,750 s each on 16 vCPUs (AMD EPYC, Intel Xeon).", "r²SCAN+rVV10 single point in our DFT code, with a search for lower electronic states, 8 runs (144 atoms): 201 to 901 s each on 16 vCPUs (AMD EPYC, AMD EPYC 9755, Intel Xeon).", "rev-vdW-DF2 single point in our DFT code, with a search for lower electronic states, 4 runs (144 atoms): 395 to 522 s each on 16 vCPUs (AMD EPYC, Intel Xeon, Intel Xeon Platinum 8488C).", "RPBE single point in our DFT code, with a search for lower electronic states, 4 runs (144 atoms): 258 to 610 s each on 16 vCPUs (AMD EPYC, Intel Xeon Platinum 8259CL).", "HSE06-D3(BJ) single point in our DFT code, with a search for lower electronic states, 4 runs (144 atoms): 26 to 34 s each on one H100."]}